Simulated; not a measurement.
{"series": "Co(tmeda)* → Co* + tmeda* (tmeda is tetramethylethylenediamine, C6H16N2), on the clean faces of conductors", "what_changes": "the face", "about": "These values are gathered from the members' own records, and the series may have further members that aren't given here. A pair of members is compared in the methods that have both. The methods disagree on it if two put it in opposite orders, each by more than any stated margin, and it's otherwise too close to tell if one is within that margin. Signs are counted likewise. A percentage is null where the mean size is within the margin. Agreement between methods doesn't show that they're right.", "quantities": [{"quantity": "the reaction's energy, in eV", "methods_and_checks": ["Plane-wave PAW DFT. rev-vdW-DF2 made the structures and vibrations, from starts that learned potentials proposed, and r²SCAN+rVV10, optB88-vdW and RPBE are single points on those structures. optB88-vdW is close kin to rev-vdW-DF2, so their agreement shows little, and RPBE has no dispersion, so it binds large fragments too weakly. A star marks what is adsorbed. Each fragment is alone in its cell on a clean face, where a film that grows is crowded and rough. Energies are electronic, with no zero-point energy unless they say so. Against 9 binding energies of H, O and small molecules on Ru, Rh and Ir, derived from measurements, the mean absolute error was 0.33 eV (29% of the mean size) in rev-vdW-DF2, 0.49 (43%) in r²SCAN+rVV10, 0.33 (29%) in optB88-vdW and 0.29 (25%) in RPBE. In rev-vdW-DF2, all of them were too strong. RPBE's error is mostly that of NH₃ and two alkanes, which it binds too weakly or not at all. In rev-vdW-DF2, 7 differences between them of over 0.2 eV (0.61 on average) were 25% off, and 100% had the right sign. So rev-vdW-DF2 missed our pass mark (0.2 eV and 25%, with differences under 50% off and 85% right in sign). Trends between faces are barely tested. No measured case had a halogen, a precursor or a large ligand, or was on Mo or a compound. In all 26 whole reactions that were checked against tabulated enthalpies (of metal halides, carbonyls and RuO₄), all four methods put the way from the gaseous precursor to the film too far uphill, by a mean 1.6 to 1.9 eV a molecule (47% to 57% of the mean size). Their spread doesn't show this error, and how it's shared among the steps is unknown."], "members": [{"member": "Co(0001)", "rev-vdW-DF2": 0.79, "r²SCAN+rVV10": 0.85, "optB88-vdW": 0.81, "RPBE": 1.38}, {"member": "CoAl(110)", "note": "Co(tmeda)* has a moment, but r²SCAN+rVV10 would make the whole slab a magnet. So that method ran without spin, and its energy includes rev-vdW-DF2's change with spin, of -0.63 eV. Co(tmeda)* has a moment in RPBE that differs from rev-vdW-DF2's by over 2 μB, so that energy may include the slab's own magnetism. Co* has a moment, but r²SCAN+rVV10 would make the whole slab a magnet. So that method ran without spin, and its energy includes rev-vdW-DF2's change with spin, of -0.68 eV. Co* has a moment in RPBE that differs from rev-vdW-DF2's by over 2 μB, so that energy may include the slab's own magnetism. Co* had the program's warning on its electronic state: unconfirmed state.", "rev-vdW-DF2": 0.85, "r²SCAN+rVV10": 1.23, "optB88-vdW": 0.84, "RPBE": 1.17}, {"member": "CoSi(100)", "note": "Co* has a moment, but r²SCAN+rVV10 would make the whole slab a magnet. So that method ran without spin, and its energy includes rev-vdW-DF2's change with spin, of -0.08 eV.", "rev-vdW-DF2": 0.33, "r²SCAN+rVV10": 0.51, "optB88-vdW": 0.31, "RPBE": 0.44}, {"member": "CoSi₂(110)", "rev-vdW-DF2": -0.55, "r²SCAN+rVV10": -0.5, "optB88-vdW": -0.59, "RPBE": -0.69}, {"member": "CoSi₂(111)", "rev-vdW-DF2": 0.13, "r²SCAN+rVV10": -0.07, "optB88-vdW": 0.16, "RPBE": 0.24}]}, {"quantity": "the barrier, as the rise from the reactants to the highest of them, the top and the products, in eV"}]}